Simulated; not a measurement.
{"formula": "Nb4AgGaC2", "space_group": "P-6m2", "property": "relaxed structure and formation energy", "method": {"name": "r²SCAN", "program": "dft", "known_error": "On alloys and other crystals with few anions or none in our tests, it missed measured formation enthalpies by 0.05 eV per atom and volumes by 1.5% on average. Its competing phases and elements may have used any of our builds. Put on one zero, their energies agreed within 0.13 meV per atom in nine of ten, but about one magnetic run in fifty ended in another state."}, "notes": ["A learned potential took the relaxation's first steps, and DFT finished it. No distortion of lower symmetry was looked for, except any that an order of spins or orbitals brings, so the crystal may be unstable against one.", "The hull is built from a list of measured and predicted phases of these elements, in the same method. Most of those were relaxed by a learned potential and then loosely by DFT, which in a few left the potential's cell as it was.", "In our tests the cohesive energies of 22 transition metals missed by 0.4 eV per atom on average, and a compound carries its elements' errors in proportion.", "The states at the Fermi level are averaged over about 0.1 eV.", "A label such as Nb1 counts that element's sites, in the structure's order.", "Our list of phases has no other structure of this formula, so none was compared."], "values": {"formation_energy_eV_per_atom": -0.438, "energy_above_hull_meV_per_atom": 106, "cohesive_energy_eV_per_atom": 6.27, "band_gap_eV": 0.0, "states_at_fermi_level_per_eV_per_atom": 0.46, "unenhanced_sommerfeld_coefficient_mJ_per_K2_per_mol_of_atoms": 1.08, "density_g_per_cm3": 8.02, "volume_Å3_per_atom": 14.83, "magnetic_order": "none", "dimensions_of_bonding": 3, "is_polar": false, "nearest_neighbours_Å": {"Nb–C": 2.16, "Nb–Ga": 2.83, "Nb–Ag": 2.98}, "neighbours": {"Nb1": "3 C at 2.19 Å, 3 Ga at 2.83 Å and 9 Nb (3 at 3.01 and 6 at 3.14 Å)", "Nb2": "3 C at 2.16 Å, 3 Ag at 2.98 Å and 9 Nb (3 at 3.01 and 6 at 3.14 Å)", "Ag": "6 Nb at 2.98 Å and 6 Ag at 3.14 Å [anticuboctahedron]", "Ga": "6 Nb at 2.83 Å and 6 Ga at 3.14 Å [anticuboctahedron]", "C": "6 Nb (3 at 2.16 and 3 at 2.19 Å) [CNb₆ octahedron]"}, "lowest_mixture_of_other_formulas": [{"formula": "Nb3GaC", "space_group": "Cmcm", "share_of_atoms": 0.5, "formation_energy_eV_per_atom": -0.582, "structure_is_from": "OQMD"}, {"formula": "Nb6C5", "space_group": "C2/m", "share_of_atoms": 0.275, "formation_energy_eV_per_atom": -0.699, "structure_is_from": "the Materials Project"}, {"formula": "Ag", "share_of_atoms": 0.125}, {"formula": "Nb2GaC", "space_group": "P6_3/mmc", "share_of_atoms": 0.1, "formation_energy_eV_per_atom": -0.604, "structure_is_from": "the Materials Project"}], "energy_above_that_mixture_meV_per_atom": 106}, "structure": {"cell": {"a": 3.139, "c": 13.901}, "sites": [["Nb", "2g", 0, 0, 0.3435], ["Nb", "2h", "1/3", "2/3", 0.1704], ["Ag", "1a", 0, 0, 0], ["Ga", "1d", "1/3", "2/3", 0.5], ["C", "2i", "2/3", "1/3", 0.2549]], "relaxed_in": "r²SCAN", "before_relaxation": {"source": "a calculated one from the Open Quantum Materials Database", "space_group": "P-6m2", "cell": {"a": 3.157, "c": 13.982}, "sites": [["Nb", "2g", 0, 0, 0.3431], ["Nb", "2h", "1/3", "2/3", 0.1708], ["Ag", "1a", 0, 0, 0], ["Ga", "1d", "1/3", "2/3", 0.5], ["C", "2i", "2/3", "1/3", 0.2553]]}}, "notes_on_the_results": {"notes": ["Through its 3 C, each Nb shares edges with 3 Nb, and corners with 9 Nb (Nb–C–Nb 92 to 179°). That count leaves out Ag and Ga.", "The formation energy is relative to bcc Nb, fcc Ag, α-Ga and graphite.", "No lower state came from starting with parallel or opposed spins."]}, "run_times": {"relaxation_and_ground_state": ["The learned potential PET-MAD, first guess at the structure, which DFT may not use (8 atoms): 14 s on 4 vCPUs (AMD EPYC).", "r²SCAN single point, 11 runs: from 8 s (8 atoms, 432 k-points, light settings) to 39 s (16 atoms, 242 k-points, spin-polarised, light settings) on 4 vCPUs (Intel Xeon), summing to 2.8 min.", "r²SCAN single point, 2 runs (16 atoms, spin-polarised, light settings): 19 s (288 k-points) and 20 s (216 k-points) on 16 vCPUs (AMD EPYC).", "r²SCAN relaxation (8 atoms, 432 k-points, 5 steps): 18 s on 4 vCPUs (Intel Xeon).", "r²SCAN single point with band energies (8 atoms, 441 k-points, bands at 164 k-points): 27 s on 4 vCPUs (Intel Xeon).", "Together these used 26 vCPU-minutes."]}}